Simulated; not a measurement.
{"formula": "Ag2SnTe2S", "space_group": "Cmc2_1", "property": "surface energy and band edges", "of": {"face": "(1 1 0)", "termination": "Te, with Ag at 0.15 Å beneath it as cut"}, "method": {"name": "r²SCAN+rVV10 on a slab", "program": "dft"}, "notes": ["The cut parts a slightly buckled plane of atoms, and a face that ends in the whole plane can have very different values.", "The cut breaks 11.1 Ag–Te (2.77 to 2.84 Å) bonds per nm², for the two new faces together.", "The slab is bare and stoichiometric. A learned potential (PET-OMat) chose its cut and starting positions, from which r²SCAN+rVV10 relaxed it, with its middle held.", "The values leave out spin–orbit coupling.", "The remaining notes are on the crystal's structure and ground state.", "r²SCAN+rVV10 puts Cu's and Ag's filled d levels too high, so such a compound's gap is typically 0.6 to 1.1 eV too narrow, and can close."], "caution": "Some of these results are doubtful; see the notes after them.", "structure": {"cell": {"a": 13.343, "b": 7.507, "c": 7.085}, "sites": [["Ag", "8b", 0.1448, 0.1743, 0], ["Sn", "4a", 0, 0.3425, 0.4975], ["Te", "8b", 0.1694, 0.1762, 0.6142], ["S", "4a", 0, 0.3503, 0.1368]], "relaxed_in": "r²SCAN+rVV10", "starting_structure": "a calculated one from the Alexandria database", "slab": {"atoms": 36, "thickness_A": 19.6, "surface_cell": {"a": 7.08, "b": 7.65, "gamma": 90.0}}}, "values": {"surface_energy_J_per_m2": null, "ionisation_energy_eV": null, "electron_affinity_eV": null}, "ground_state": {"method": "r²SCAN+rVV10", "program": "dft", "energy_above_hull_meV_per_atom": 72, "magnetic_order": "none"}, "notes_on_the_results": {"notes": ["More than 3.5 Å below the face, neighbouring atoms move 0.6 Å against each other as the slab relaxes, so it may no longer be a piece of this crystal. So its figures are unreliable, and none is given as a value."], "on_the_method": {"known_error": "None applies, since it gives no value."}}, "run_times": {"this_property": ["The learned potential PET-OMat, first guess at the structure, which DFT may not use (12 atoms): 12 s on 4 vCPUs (AMD EPYC).", "The learned potential PET-OMat, screening and relaxations of candidate slabs, 3 runs (at most 128 atoms): from 95 s (1 face) to 8.4 min (12 faces) on 16 vCPUs (AMD EPYC), summing to 12 min.", "r²SCAN+rVV10 relaxation in a fixed cell, 9 runs (cell with vacuum): from 32 s (24 atoms, 12 k-points, 5 steps) to 11 min (72 atoms, 15 k-points, 15 steps) on 16 vCPUs (AMD EPYC), summing to 24 min.", "r²SCAN+rVV10 single point, 16 runs: from 9 s (24 atoms, 9 k-points, cell with vacuum) to 5.6 min (72 atoms, 40 k-points, cell with vacuum) on 16 vCPUs (AMD EPYC), summing to 23 min.", "r²SCAN+rVV10 single point, 4 runs: from 26 s (24 atoms, 9 k-points, cell with vacuum) to 45 s (12 atoms, 96 k-points) on 4 vCPUs (AMD EPYC), summing to 2.3 min.", "r²SCAN+rVV10 single point with band energies, 4 runs (cell with vacuum): from 53 s (36 atoms, 16 k-points, bands at 16 k-points) to 7.2 min (72 atoms, 40 k-points, bands at 17 k-points) on 16 vCPUs (AMD EPYC), summing to 10 min.", "r²SCAN+rVV10 single point with band energies, 2 runs (12 atoms, bands at 1 k-point): 18 s (48 k-points) and 23 s (64 k-points) on 4 vCPUs (AMD EPYC).", "HSE06 single point with band energies, 2 runs (12 atoms, 48 k-points): 66 s (bands at 3 k-points) and 78 s (bands at 4 k-points) on 16 vCPUs (AMD EPYC).", "HSE06 single point (12 atoms, 48 k-points): 2.5 min on 16 vCPUs (AMD EPYC).", "HSE06 single point, 2 runs (24 atoms, 9 k-points, cell with vacuum): 79 s to 1.9 min each on 16 vCPUs.", "Together these used 21 vCPU-hours.", "These runs were for 5 cuts of its faces together."]}}